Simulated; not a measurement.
{"series": "Reduction of M(VI) with 1 × fluoride, at a net charge of −1, to M(IV), with a proton for each electron", "what_changes": "the element M", "about": "These values are gathered from the members' own records, and the series may have further members that aren't given here. A pair of members is compared in the methods that have both. The methods disagree on it if two put it in opposite orders, each by more than any stated margin, and it's otherwise too close to tell if one is within that margin. Signs are counted likewise. A percentage is null where the mean size is within the margin. Agreement between methods doesn't show that they're right.", "quantities": [{"quantity": "standard potential against the hydrogen electrode, in V, with 12 outer waters", "methods_and_checks": ["Single points in def2-TZVPD and SMD water, with any CCSD(T) in a local approximation (DLPNO) and near its basis limit, on B3LYP-D4's structures and vibrations of the lowest forms that a learned potential proposed, at 25 °C. Any CCSD(T) has ωB97M-V's outer waters. All methods share their arrangements, which scatter by about 6 kJ/mol a solute, so small differences between members may be chance. Against 76 potentials that were measured, or follow from measured constants, ωB97M-V's values with 12 outer waters were 0.20 V off on average (34% of their mean size), with a mean error of +0.12. The other methods' average misses were: PBE0-D3(BJ) 0.19, r²SCAN-D4 0.31, CCSD(T) 0.08 (on 12). Between like-charged cases that differ only in the ion or the ligand, the 104 changes were off by 35% of their measured mean size, and 96% of the 83 of 0.2 V or more had the right sign. Within one oxidation state, the 46 changes were off by 14% of their measured mean size, and 100% of the 35 of 0.2 V or more had the right sign. The check of ωB97M-V, whose marks were 0.3 V, 50% and 85%, was passed."], "members": [{"member": "Ru", "note": "[RuO₂F(OH)₂]⁻ + H₂O + 2 H⁺ + 2 e⁻ ⇌ [RuF(OH)₄(H₂O)]⁻. For a cluster of [RuO₂F(OH)₂]⁻: Its closed shell is unstable: letting the spins polarise lowers PBE0's energy by 0.03 eV in a small basis, but the energies are the closed shell's. Its record lists a doubt.", "ωB97M-V": 1.43, "PBE0-D3(BJ)": 1.19, "r²SCAN-D4": 0.9}, {"member": "Te", "note": "[TeOF(OH)₄]⁻ + 2 H⁺ + 2 e⁻ ⇌ [TeOF(OH)₂]⁻ + 2 H₂O. Its record lists a doubt.", "ωB97M-V": 1.01, "PBE0-D3(BJ)": 1.04, "r²SCAN-D4": 0.9, "CCSD(T)": 1.0}], "agreement": {"margin": 0.05, "all methods": {"on_each_member's_sign": {"agree": 2, "disagree": 0}, "on_each_pair's_order": {"agree": 0, "disagree": 0, "too_close_to_tell": 1}}, "PBE0-D3(BJ) against ωB97M-V": {"on_each_member's_sign": {"agree": 2, "disagree": 0}, "on_each_pair's_order": {"agree": 1, "disagree": 0}, "mean_difference": -0.105, "mean_absolute_difference_as_percent_of_the_mean_size": 11.1, "mean_absolute_difference_in_changes_between_members_as_percent_of_their_mean_size": 64.3}, "r²SCAN-D4 against ωB97M-V": {"on_each_member's_sign": {"agree": 2, "disagree": 0}, "on_each_pair's_order": {"agree": 0, "disagree": 0, "too_close_to_tell": 1}, "mean_difference": -0.32, "mean_absolute_difference_as_percent_of_the_mean_size": 26.2, "mean_absolute_difference_in_changes_between_members_as_percent_of_their_mean_size": 100.0}}}, {"quantity": "standard potential against the hydrogen electrode, in V, with no outer waters", "methods_and_checks": ["Single points in def2-TZVPD and SMD water, with any CCSD(T) in a local approximation (DLPNO) and near its basis limit, on B3LYP-D4's structures and vibrations of the lowest forms that a learned potential proposed, at 25 °C. Each species' form was chosen by ωB97M-V, allowing for outer waters, and so needn't be its lowest without them, or in another method. Against 76 potentials that were measured, or follow from measured constants, ωB97M-V's values with no outer waters were 0.47 V off on average (83% of their mean size), with a mean error of +0.43. The other methods' average misses were: PBE0-D3(BJ) 0.36, r²SCAN-D4 0.27, LC-ωPBE-D3(BJ) 0.44, CCSD(T) 0.29 (on 12). Between like-charged cases that differ only in the ion or the ligand, the 104 changes were off by 29% of their measured mean size, and 99% of the 83 of 0.2 V or more had the right sign. Within one oxidation state, the 46 changes were off by 18% of their measured mean size, and 100% of the 35 of 0.2 V or more had the right sign. The check of ωB97M-V, whose marks were 0.3 V, 50% and 85%, was missed."], "members": [{"member": "Ru", "note": "[RuO₂F(OH)₂]⁻ + H₂O + 2 H⁺ + 2 e⁻ ⇌ [RuF(OH)₄(H₂O)]⁻. For [RuO₂F(OH)₂]⁻: Its closed shell is unstable: letting the spins polarise lowers PBE0's energy by 0.03 eV in a small basis, but the energies are the closed shell's. Its record lists a doubt.", "ωB97M-V": 1.21, "PBE0-D3(BJ)": 0.98, "r²SCAN-D4": 0.64, "LC-ωPBE-D3(BJ)": 1.23}, {"member": "Te", "note": "[TeOF(OH)₄]⁻ + 2 H⁺ + 2 e⁻ ⇌ [TeOF(OH)₂]⁻ + 2 H₂O. Its record lists a doubt.", "ωB97M-V": 1.05, "PBE0-D3(BJ)": 1.06, "r²SCAN-D4": 0.91, "LC-ωPBE-D3(BJ)": 1.01, "CCSD(T)": 1.04}], "agreement": {"margin": 0.05, "all methods": {"on_each_member's_sign": {"agree": 2, "disagree": 0}, "on_each_pair's_order": {"agree": 0, "disagree": 1}}, "PBE0-D3(BJ) against ωB97M-V": {"on_each_member's_sign": {"agree": 2, "disagree": 0}, "on_each_pair's_order": {"agree": 0, "disagree": 1}, "mean_difference": -0.11, "mean_absolute_difference_as_percent_of_the_mean_size": 10.6, "mean_absolute_difference_in_changes_between_members_as_percent_of_their_mean_size": 150.0}, "r²SCAN-D4 against ωB97M-V": {"on_each_member's_sign": {"agree": 2, "disagree": 0}, "on_each_pair's_order": {"agree": 0, "disagree": 1}, "mean_difference": -0.355, "mean_absolute_difference_as_percent_of_the_mean_size": 31.4, "mean_absolute_difference_in_changes_between_members_as_percent_of_their_mean_size": 268.8}, "LC-ωPBE-D3(BJ) against ωB97M-V": {"on_each_member's_sign": {"agree": 2, "disagree": 0}, "on_each_pair's_order": {"agree": 1, "disagree": 0}, "mean_difference": -0.01, "mean_absolute_difference_as_percent_of_the_mean_size": 2.7, "mean_absolute_difference_in_changes_between_members_as_percent_of_their_mean_size": 37.5}}}]}